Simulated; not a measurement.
{"formula": "BaInSb", "space_group": "P3m1", "property": "relaxed structure and formation energy", "method": {"name": "r²SCAN+rVV10", "program": "dft"}, "notes": ["A learned potential took the relaxation's first steps, and DFT finished it. No distortion of lower symmetry was looked for, except any that an order of spins or orbitals brings, so the crystal may be unstable against one.", "The values with spin–orbit coupling rest on a further run, with no atom moved. All the others leave it out.", "The hull is built from a list of measured and predicted phases of these elements, in the same method. Most of those were relaxed by a learned potential and then loosely by DFT, which in a few left the potential's cell as it was.", "The formation energy is relative to bcc Ba, fcc In and rhombohedral Sb.", "Without spin–orbit coupling, a narrow gap in r²SCAN+rVV10 of a compound of Sb, Te, Hg or Tl can be too wide as well as too narrow."], "caution": "Some of these results are doubtful; see the notes after them.", "structure": {"cell": {"a": 4.765, "c": 5.455}, "sites": [["Ba", "1a", 0, 0, 0], ["In", "1b", "1/3", "2/3", 0.386], ["Sb", "1c", "2/3", "1/3", 0.6018]], "relaxed_in": "r²SCAN+rVV10", "before_relaxation": {"source": "a calculated one from the Alexandria database", "space_group": "P3m1", "cell": {"a": 4.843, "c": 5.51}, "sites": [["Ba", "1a", 0, 0, 0], ["In", "1b", "1/3", "2/3", 0.3913], ["Sb", "1c", "2/3", "1/3", 0.6096]]}}, "values": {"formation_energy_eV_per_atom": -0.85, "energy_above_hull_meV_per_atom": 65, "cohesive_energy_eV_per_atom": 3.41, "band_gap_eV": 0.56, "gap_is_direct": false, "least_direct_gap_eV": 0.76, "density_g_per_cm3": 5.79, "volume_Å3_per_atom": 35.76, "magnetic_order": "none", "formation_energy_with_spin_orbit_eV_per_atom": -0.853, "band_gap_with_spin_orbit_eV": 0.49, "least_direct_gap_with_spin_orbit_eV": 0.64, "dimensions_of_bonding": 3, "is_polar": true, "nearest_neighbours_Å": {"In–Sb": 2.99, "Ba–In": 3.46}, "neighbours": {"Ba": "3 In at 3.46 Å and 3 Sb at 3.51 Å", "In": "3 Sb at 2.99 Å and 3 Ba at 3.46 Å", "Sb": "3 In at 2.99 Å and 3 Ba at 3.51 Å"}, "lowest_mixture_of_other_formulas": [{"formula": "Ba5In4Sb6", "space_group": "Pmmn", "share_of_atoms": 0.556, "formation_energy_eV_per_atom": -0.953, "structure_is_from": "the Materials Project"}, {"formula": "Ba3InSb3", "space_group": "Pnma", "share_of_atoms": 0.259, "formation_energy_eV_per_atom": -1.121, "structure_is_by_analogy": true}, {"formula": "BaIn4", "space_group": "I4/mmm", "share_of_atoms": 0.185, "formation_energy_eV_per_atom": -0.516, "structure_is_from": "the Materials Project"}], "energy_above_that_mixture_meV_per_atom": 65}, "notes_on_the_results": {"notes": ["With a gap as narrow as this crystal's, r²SCAN+rVV10 can put the wrong valley lowest, as it does in Ge.", "Another structure of this formula, one from Alexandria in space group Pnma, lies 65 meV per atom below the crystal. That structure has a formation energy of −0.915 eV per atom and 36.2 Å³ per atom, and is listed with 12 atoms in its primitive cell. On its own mesh of k-points, that structure's gap is zero in r²SCAN+rVV10.", "No moments survive from a start with parallel spins.", "The band gap is indirect, from a point near k = (0.1, 0, 0.38) to a point near k = (0.47, 0, 0.13). The least direct gap lies at a point near k = (0.11, 0, 0.36). Here k is in the reciprocal axes of the conventional cell."], "on_the_method": {"known_error": "On compounds with a large volume per atom in our tests, it missed measured formation enthalpies by 0.06 eV per atom and volumes by 1.7% on average. Its competing phases and elements may have used any of our builds. Put on one zero, their energies agreed within 0.13 meV per atom in nine of ten, but about one magnetic run in fifty ended in another state."}}, "run_times": {"relaxation_and_ground_state": ["The learned potential PET-MAD, first guess at the structure, which DFT may not use (3 atoms): 12 s on 4 vCPUs (Intel Xeon).", "r²SCAN+rVV10 single point, 2 runs (3 atoms): 7 s (135 k-points) and 11 s (5×5×5 k-mesh, spin-polarised) on 4 vCPUs (Intel Xeon).", "r²SCAN+rVV10 relaxation, 2 runs (3 atoms): 36 s (180 k-points, 7 steps) and 44 s (448 k-points, 6 steps) on 4 vCPUs (Intel Xeon).", "r²SCAN+rVV10 single point with band energies, 5 runs (3 atoms, 288 k-points): from 9 s (bands at 23 k-points) to 39 s (bands at 133 k-points) on 4 vCPUs (Intel Xeon), summing to 98 s.", "r²SCAN+rVV10+SOC single point with band energies (3 atoms, 135 k-points, bands at 11 k-points): 14 s on 4 vCPUs (Intel Xeon).", "Together these used 15 vCPU-minutes."]}}